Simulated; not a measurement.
{"formula": "Na5PuS5", "space_group": "C2/m", "property": "refractive index and optical absorption", "method": {"name": "r²SCAN by independent particles, moved to HSE06's gap, without excitons, local fields, phonons or spin–orbit coupling", "program": "dft", "known_error": "We have no test on magnets, and in our tests on 54 other crystals with direct gaps over 1.2 eV, it missed the refractive index measured below the gap by 3% on average."}, "notes": ["In a magnet one shift for all transitions is crude, and those within an ion's own shell, which colour many such crystals, are missing. With Pu, spin–orbit coupling could lower the edge by anything from almost nothing to about 1.2 eV, and no value from this spectrum is corrected for that. If p, d or f levels of Pu form a band edge, spin–orbit coupling mixes them, which can brighten a weak or forbidden transition, though not one that parity forbids, and can shrink the spread between polarisations. r²SCAN misplaces the f levels of Pu, so the transitions from or to them are unreliable.", "Spin–orbit coupling, which is left out, splits a partly filled f shell, and may change the gap and this spectrum markedly.", "The onsets share the error of HSE06's gap. We have no test on such magnets, and in our tests on four magnetic dioxides of actinides HSE06 missed the measured gap by 0.3 eV on average.", "The remaining notes are on the crystal's structure and ground state.", "A partly filled 5f shell has several states in r²SCAN, and a calculation can end in one that is up to 0.1 eV per atom above the lowest, with another gap and another ranking of the magnetic orders.", "r²SCAN puts the filled 5f levels of plutonium too high and the empty ones too low, so the real gap may be much wider than r²SCAN's.", "r²SCAN can choose the wrong magnetic order, or give one to a crystal that really has none."], "caution": "Some of these results are doubtful; see the notes after them.", "values": {"refractive_index_at_long_wavelengths": 2.33, "electronic_permittivity": 5.44, "refractive_index_at_589_nm": 2.21, "refractive_index_at_589_nm_by_polarisation": {"at 29° from a": 2.03, "at 18° from b": 2.17, "at 20° from c": 2.43}, "birefringence_at_long_wavelengths": 0.114, "birefringence_at_589_nm": 0.398, "abbe_number": null, "onset_of_direct_absorption_at_1_per_μm_eV": 1.47, "onset_above_band_gap_eV": 0.14, "onset_of_direct_absorption_at_10_per_μm_eV": 1.65, "direct_absorption_at_589_nm_per_μm": 7.0, "efficiency_of_an_ideal_solar_cell_0.5_μm_thick_by_direct_absorption_percent": 29.4}, "structure": {"cell": {"a": 13.073, "b": 5.469, "c": 7.853, "beta": 108.44}, "sites": [["Na", "2a", 0, 0, 0], ["Na", "4i", 0.3086, 0, 0.1775], ["Na", "4i", 0.3193, 0, 0.6406], ["Pu", "2c", 0, 0, 0.5], ["S", "2d", 0, 0.5, 0.5], ["S", "4i", 0.142, 0, 0.3328], ["S", "4i", 0.1532, 0, 0.8114]], "relaxed_in": "r²SCAN", "starting_structure": "a calculated one from the Alexandria database"}, "ground_state": {"method": "r²SCAN", "program": "dft", "energy_above_hull_meV_per_atom": 71, "magnetic_order": "antiferromagnetic"}, "notes_on_the_results": {"notes": ["Every transition is moved up by 0.55 eV, which makes the least direct gap 1.38 eV, as in HSE06. The band gap in HSE06 is 1.33 eV, and without phonons nothing is absorbed between the two.", "The transition across r²SCAN's least direct gap is forbidden or nearly so: its Kane energy 2|p|²/m is under 0.01 eV. No transition at that point up to 3.0 eV higher has a mean Kane energy of 1 eV.", "Some polarisation reaches 1 per μm at 1.41 eV, and at 1.57 eV all of them do, a spread of 0.16 eV. The first polarisation lies at 10° from a and the last at 17° from b, 88° apart.", "Up to 8 eV, the mean ε₂, smoothed by 0.1 eV, has peaks of 3.7 at 1.8 eV, 5.6 at 3.6 eV and 4.5 at 5.5 eV.", "Light of 589 nm lies above the direct gap, so the index there is the real part of a complex one, which we haven't tested and which can change fast with the wavelength. The mean index rises by 0.1383 from 656 to 486 nm, for an Abbe number of 8.8, which doesn't count, since the crystal absorbs at or near those wavelengths.", "Sunlight (AM1.5G) offers 35.2 mA/cm² above the band gap of 1.33 eV, of which a film 500 nm thick on a mirror, with no reflection at its front, absorbs 31.0. With only the radiative loss of a perfect absorber with that gap, a film's efficiency would be 29.4%.", "The remaining notes are on the crystal's structure and ground state.", "The ground state's moments on plutonium are the spins alone, without the orbital moments that spin–orbit coupling brings. The real moments on plutonium, and their order, may be quite different, or they may vanish."]}, "run_times": {"this_property": ["HSE06 single point with band energies, 2 runs (22 atoms, 18 k-points, bands at 10 k-points, spin-polarised): 22 to 62 min each on 32 vCPUs (Intel Xeon).", "PBEsol+U single point, 6 runs (22 atoms, 8 k-points, spin-polarised): 33 s to 2.1 min each on 4 vCPUs (Intel Xeon), summing to 7.4 min.", "PBEsol+U search for the lowest filling of the orbitals (22 atoms, 8 k-points, spin-polarised, light settings): 17 min on 4 vCPUs (Intel Xeon).", "r²SCAN single point with independent-particle optics, 2 runs (22 atoms, 90 k-points, spin-polarised): 3.8 min (1 k-point for the optics, 57 empty bands) and 43 min (122 empty bands, k·p interpolation between the k-points) on 16 vCPUs (Intel Xeon).", "Together these used 59 vCPU-hours."]}}